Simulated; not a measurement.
{"formula": "Sr2TmTaO6", "space_group": "P2_1/c", "property": "effective masses", "method": {"name": "r²SCAN without spin–orbit coupling or phonons, as the bare bands' conductivity masses, averaged over each edge's carriers at 300 K", "program": "Our DFT code and BoltzTraP2 26.3.1"}, "notes": ["A carrier's mass is the harmonic mean over directions.", "The distance to the next band is the least at one k-point, among the states within 0.1 eV of the edge.", "Spin–orbit coupling on its heavy atoms can change the masses markedly.", "Real 4f levels, which are left out, can lie within the gap, and then take the place of a band edge.", "Coordinates of k are in the reciprocal axes of the conventional cell.", "The remaining notes are on the crystal's structure and ground state.", "Tm is calculated as trivalent, with its 4f electrons held in the core, so their moment and levels are left out. Its PAW file is pslibrary's, regenerated with an added f projector that was set by agreement with VASP.", "Tm's empty 4f level may really lie below the conduction band, and narrow the gap.", "The gap in r²SCAN is usually too narrow, unless a real 4f level lies inside it.", "The ground state's values with spin–orbit coupling are our DFT code's without it, plus the changes that VASP finds in r²SCAN, since our DFT code can't add it with our PAW files that hold 4f electrons in the core."], "caution": "Some of these results are doubtful; see the notes after them.", "structure": {"cell": {"a": 5.78, "b": 5.832, "c": 10.015, "beta": 125.1}, "sites": [["Sr", "4e", 0.2569, 0.0323, 0.7498], ["Tm", "2a", 0, 0, 0], ["Ta", "2d", 0.5, 0, 0.5], ["O", "4e", 0.188, 0.0195, 0.263], ["O", "4e", 0.2655, 0.7021, 0.0384], ["O", "4e", 0.3409, 0.2262, 0.0409]], "relaxed_in": "r²SCAN", "starting_structure": "a measured one from the Crystallography Open Database"}, "values": {"electron_mass_mₑ": 0.92, "electron_masses_by_direction_mₑ": {"at 4° from the normal to the ab plane": 0.82, "along b": 0.94, "at 4° from a": 1.0}, "electron_density_of_states_mass_mₑ": 0.9, "effective_density_of_conduction_states_at_300_K_per_cm3": 2.1e+19, "conduction_bottom_at": "Γ", "distance_to_the_next_conduction_band_eV": 0.03, "hole_mass_mₑ": 5.5, "hole_masses_by_direction_mₑ": {"at 8° from a": 4.6, "at 8° from the normal to the ab plane": 5.5, "along b": 6.7}, "hole_density_of_states_mass_mₑ": 14, "effective_density_of_valence_states_at_300_K_per_cm3": 1.4e+21, "valence_top_at": "near k = (0.16, 0, −0.08)", "distance_to_the_next_valence_band_eV": 0.0}, "ground_state": {"method": "r²SCAN", "program": "our DFT code", "energy_above_hull_meV_per_atom": 0, "magnetic_order_without_4f_moments": "none"}, "notes_on_the_results": {"notes": ["HSE06 puts the valence top near k = (0.46, 0.46, −0.46), so the holes' masses may differ from these.", "The remaining notes are on the crystal's structure and ground state.", "Learned potentials relaxed some other structures of this formula and put them higher, and DFT didn't calculate them, so one may still be lower."], "on_the_method": {"known_error": "We have no test on bands as narrow as its holes', whose masses depend strongly on the functional, and whose real carriers often hop as small polarons."}}, "run_times": {"this_property": ["Our DFT code, r²SCAN single point with band energies, 5 runs (20 atoms, 36 k-points): from 12 s (bands at 63 k-points) to 40 s (bands at 320 k-points) on 16 vCPUs, summing to 1.8 min.", "Our DFT code, r²SCAN single point with band energies, 2 runs (20 atoms, 36 k-points): 14 s (bands at 1 k-point) and 18 s (bands at 16 k-points) on 4 vCPUs (AMD EPYC).", "BoltzTraP2, band interpolation and Boltzmann transport (20 atoms, 14 bands, 582 irreducible k-points): 31 s on 4 vCPUs (AMD EPYC).", "Together these used 33 vCPU-minutes."]}}